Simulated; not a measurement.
{"formula": "MnCo2Al3", "space_group": "P4/mmm", "property": "Raman spectrum", "method": {"name": "harmonic modes at Γ, from force constants by displacements in r²SCAN", "program": "The DFT code, with our own scripts for the modes and their symmetries", "known_error": "In our tests on 8 metals, half of 23 measured Raman lines were met within 2.1%, but three were 13 to 15% off."}, "notes": ["The lines' areas aren't calculated.", "Scattering by magnons is left out.", "The k-points can move a metal's low modes far: in our tests a denser mesh raised one by half in one metal, and made a large imaginary one real in another.", "The remaining notes are on the crystal's structure and ground state.", "r²SCAN puts the magnetic metals Cr, Fe and Co too low in energy beside many of their compounds, so one that has been made can seem unstable, most of all where that element is among its competing phases.", "r²SCAN can give a metal moments that are too large, or that the real one lacks, and can choose the wrong order."], "caution": "Some of these results are doubtful; see the notes after them.", "values": {"lines_allowed_by_symmetry": 4, "strongest_line_cm-1": null, "strongest_line_percent_of_area": null, "strongest_line_efficiency_1e-9_per_cm_per_sr": null, "total_efficiency_1e-9_per_cm_per_sr": null, "lines": [{"frequency_cm-1": 167, "symmetry": "Eg", "kinetic_energy_and_motion": "Co 77%, Al 23%"}, {"frequency_cm-1": 214, "symmetry": "A1g", "kinetic_energy_and_motion": "Co 85%"}, {"frequency_cm-1": 314, "symmetry": "Eg", "kinetic_energy_and_motion": "Al 77%, Co 23%"}, {"frequency_cm-1": 352, "symmetry": "A1g", "kinetic_energy_and_motion": "Al 85%"}], "optical_modes_by_where_symmetry_allows_them": {"Raman": "2A1g + 2Eg", "infrared": "3A2u + 3Eu"}}, "structure": {"cell": {"a": 2.865, "c": 8.795}, "sites": [["Mn", "1a", 0, 0, 0], ["Co", "2g", 0, 0, 0.3399], ["Al", "1d", 0.5, 0.5, 0.5], ["Al", "2h", 0.5, 0.5, 0.1857]], "relaxed_in": "r²SCAN", "starting_structure": "a calculated one from the Alexandria database"}, "ground_state": {"method": "r²SCAN", "program": "dft", "energy_above_hull_meV_per_atom": 15, "magnetic_order": "antiferromagnetic"}, "notes_on_the_results": {"notes": ["In r²SCAN the crystal has no gap, so any laser would be in resonance.", "A separate calculation of its harmonic spectrum, by frozen waves, found no imaginary mode at its own wavevectors."]}, "run_times": {"this_property": ["r²SCAN finite-difference Γ-point phonons with their ground state (12 atoms, 576 k-points, spin-polarised): 15 min on 16 vCPUs (Intel Xeon)."]}}